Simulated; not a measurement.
{"formula": "MgTa2O6", "space_group": "P4_2/mnm", "property": "relaxed structure and ground state", "method": {"name": "revPBE", "program": "dft", "in_general": "The crystal is relaxed with density functional theory in a plane-wave PAW code, using revPBE, a GGA functional, with spin. DFT starts from a learned potential's guess (PET-MAD or PET-OMat) where that lies near the starting structure, and from the starting structure too where the guess goes far. A few collinear magnetic orders are tried wherever a moment survives, and the relaxation keeps the starting symmetry unless such an order lowers it. All this is at 0 K, for perfectly ordered crystals, without zero-point energy, spin–orbit coupling, a Hubbard U or long-range dispersion forces."}, "structure": {"cell": {"a": 4.804, "c": 9.293}, "sites": [["Mg", "2a", 0, 0, 0], ["Ta", "4e", 0, 0, 0.3318], ["O", "4f", 0.3125, 0.3125, 0], ["O", "8j", 0.2969, 0.2969, 0.3228]], "relaxed_in": "revPBE", "starting_structure": "a measured one from the Crystallography Open Database", "before_relaxation": {"space_group": "P4_2/mnm", "cell": {"a": 4.719, "c": 9.2}, "sites": [["Mg", "2a", 0, 0, 0], ["Ta", "4e", 0, 0, 0.3319], ["O", "4f", 0.308, 0.308, 0], ["O", "8j", 0.297, 0.297, 0.323]]}}, "values": {"volume_Å3_per_atom": 11.92, "density_g_per_cm3": 7.47, "formation_energy_eV_per_atom": -2.706, "band_gap_eV": 2.89, "least_direct_gap_eV": 2.91, "magnetic_order": "none"}, "measured": ["Measured at an unlisted temperature: a = 4.719 Å and c = 9.200 Å (Journal of Solid State Chemistry 142, 263, 1999; COD 2002433). The relaxed volume is 4.7% larger. In the measured cell, the relaxed fractional coordinates put every atom within 0.03 Å of its measured place."], "notes_on_the_results": {"notes": ["Relaxed MgTa₂O₆: space group P4_2/mnm, 18 atoms in the primitive cell, 11.92 Å³ per atom, 7.47 g/cm³", "Neighbours: Mg has 6 O (2 at 2.12 and 4 at 2.15 Å) [MgO₆ octahedron, angles 80 to 100°]. Ta has 6 O (2 at 1.99 and 4 at 2.02 Å) [TaO₆ octahedron, angles 78 to 97°]. O1 has 2 Ta at 2.02 Å and 1 Mg at 2.12 Å. O2 has 2 Ta at 1.99 and 2.02 Å and 1 Mg at 2.15 Å. The shortest Mg–Ta distance is 3.08 Å and Ta–Ta 3.13 Å.", "Formation energy: −2.706 eV per atom, from hcp Mg (space group P6_3/mmc), bcc Ta (space group Im-3m) and O₂ molecules.", "Magnetism: no moments survive from a start with parallel spins.", "Band gap (revPBE): 2.89 eV, indirect, from Γ to a point near k = (0.22, 0, 0). At their nearest, the two edges' k-points lie 0.29 Å⁻¹ apart. The least direct gap is 2.91 eV, at Γ. Here k is in the reciprocal axes of the conventional cell."]}, "run_times": {"this_calculation": ["revPBE single point, 2 runs (18 atoms): 9 s (192 k-points) and 10 s (75 k-points, spin-polarised) on 4 vCPUs (AMD EPYC).", "revPBE relaxation (18 atoms, 75 k-points, 7 steps): 12 s on 4 vCPUs (AMD EPYC).", "revPBE single point with band energies, 2 runs (18 atoms, 75 k-points): 8 s (bands at 10 k-points) and 10 s (bands at 46 k-points) on 4 vCPUs (AMD EPYC).", "Together these used 3.3 vCPU-minutes."]}}